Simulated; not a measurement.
{"formula": "MnWO4", "space_group": "P2/c", "property": "the gap and the moments in a hybrid functional", "method": {"name": "a hybrid functional, starting from the crystal as relaxed in r²SCAN+U (U = 1.7 eV on Mn and 3 eV on W)", "program": "dft", "settings": {"hybrid": "B3LYP"}, "run_in": "B3LYP", "as_run": ["The DFT code calculated the crystal as relaxed in r²SCAN+U, with no atom moved and in its magnetic order, in B3LYP, which has 20% exact exchange at every range, with parameters fitted to molecules."], "in_general": "Bands and any moments are made self-consistent in the hybrid from the ground state's magnetic order, with atoms held and without spin–orbit coupling. The less a crystal screens, the more exact exchange it needs. In our tests against 125 nonmagnetic solids' measured gaps, HSE06 was mostly nearer where PBE0 gave under 5 eV, which averaged 0.5 too wide. PBE0 was nearer above. Beyond 6.5 eV both fell short. The DFT code gives the levels and the moments, and our own scripts find the band edges among them."}, "notes": ["The DFT code calculated the crystal as relaxed in r²SCAN+U, with no atom moved and in its magnetic order, in B3LYP, which has 20% exact exchange at every range, with parameters fitted to molecules."], "values": {"band_gap_by_B3LYP_in_eV": 3.53}, "structure": {"cell": {"a": 4.824, "b": 5.771, "c": 5, "beta": 91.1}, "sites": [["Mn", "2e", 0, 0.1816, 0.25], ["W", "2f", 0.5, 0.6799, 0.25], ["O", "4g", 0.2483, 0.1263, 0.6048], ["O", "4g", 0.2898, 0.3969, 0.0578]], "relaxed_in": "r²SCAN+U (U = 1.7 eV on Mn and 3 eV on W)", "starting_structure": "a measured one from the Crystallography Open Database"}, "notes_on_the_results": {"notes": ["Band gap (B3LYP): 3.53 eV, indirect. The least direct gap is 3.63 eV. That is in the zone of the magnetic cell, which is twice as large as the crystal's primitive cell and folds its bands. r²SCAN+U's own gap is 2.58 eV, and its least direct gap is 2.68 eV.", "Moments in B3LYP: Mn 4.17 (4.18 before) μB, with a net moment of 0.00 μB per formula unit."]}, "run_times": {"this_calculation": ["B3LYP single point with band energies (24 atoms, 24 k-points, bands at 8 k-points, spin-polarised): 3.7 min on 16 vCPUs (AMD EPYC)."]}}